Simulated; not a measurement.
{"formula": "RbTlNpBr6", "space_group": "P-31c", "property": "Bader charges", "method": {"name": "r²SCAN+U (U = 1 eV on Np), with Bader's analysis of the density", "program": "our DFT code", "known_error": "In our tests on over 100 crystals, our DFT code's and VASP's mean charges of an element differed by 0.01 e in the median, and by about 0.3 e at most, in perchlorates, where our DFT code's match a calculation with all the electrons."}, "notes": ["A Bader charge is not an oxidation state: in a salt it's usually smaller, and in an alloy it also counts how the atoms share the space.", "Our own script averages the atoms' charges, and gives any maximum of the density on a bond between two like atoms of a non-metal or metalloid to those atoms.", "The values leave out spin–orbit coupling.", "The remaining notes are on the crystal's structure and ground state.", "The ground state's moments on neptunium are the spins alone, without the orbital moments that spin–orbit coupling brings. The real moments on neptunium, and their order, may be quite different, or they may vanish.", "r²SCAN+U can choose the wrong magnetic order, or give one to a crystal that really has none."], "caution": "The crystal's structure or ground state is in some doubt; see the notes after the results.", "structure": {"cell": {"a": 8.243, "c": 12.578}, "sites": [["Rb", "2c", "1/3", "2/3", 0.25], ["Tl", "2b", 0, 0, 0], ["Np", "2d", "2/3", "1/3", 0.25], ["Br", "12i", 0.061, 0.3875, 0.6231]], "relaxed_in": "r²SCAN+U (U = 1 eV on Np)", "starting_structure": "a calculated one from the Alexandria database"}, "values": {"mean_charges_e": {"Rb": 0.87, "Tl": 0.75, "Np": 2.18, "Br": -0.63}, "mean_basin_volumes_Å3": {"Rb": 29.8, "Tl": 34.9, "Np": 19.6, "Br": 42.7}}, "ground_state": {"method": "r²SCAN+U", "program": "our DFT code", "energy_above_hull_meV_per_atom": 38, "magnetic_order": "ferromagnetic", "kind_of_order_is_decided_in_this_method": false}, "notes_on_the_results": {"notes": ["The basins leave out 8% of the cell, where the density is under 0.001 electrons per bohr³.", "The remaining notes are on the crystal's structure and ground state.", "The magnetic order is undecided, since the lowest states are too close to rank with confidence. The spins lie 7.9 Å or more apart and hardly couple, so they would be paramagnetic at all but the lowest temperatures.", "The gap depends on the order: in r²SCAN+U and on the same k-points, another state, with opposed spins and no net moment, has a gap that is 0.05 eV wider."]}, "run_times": {"this_property": ["Our DFT code, r²SCAN+U single point with Bader charges (18 atoms, 75 k-points, spin-polarised): 35 s on 16 vCPUs (Intel Xeon)."]}}